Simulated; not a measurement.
{"formula": "UV3O10", "space_group": "P-1", "property": "Bader charges", "method": {"name": "r²SCAN+U (U = 1 eV on uranium and 1 eV on V), with Bader's analysis of the density", "program": "our DFT code", "known_error": "In our tests on over 100 crystals, our DFT code's and VASP's mean charges of an element differed by 0.01 e in the median, and by about 0.3 e at most, in perchlorates, where our DFT code's match a calculation with all the electrons."}, "notes": ["Sites are numbered by element in the order of the structure's list, and are given only where an element's atoms differ by 0.05 e or more.", "A Bader charge is not an oxidation state: in a salt it's usually smaller, and in an alloy it also counts how the atoms share the space.", "Our own script averages the atoms' charges, and gives any maximum of the density on a bond between two like atoms of a non-metal or metalloid to those atoms.", "The values leave out spin–orbit coupling.", "The remaining notes are on the crystal's structure and ground state.", "r²SCAN+U can choose the wrong magnetic order, or give one to a crystal that really has none.", "A U can give moments to a compound with one d electron that really has none, as it does the metal SrVO₃, and VO₂, whose ions really pair.", "With a U, an order of the d orbitals can distort a crystal far more than it really does."], "values": {"mean_charges_e": {"U": 3.07, "V": 2.35, "O": -1.01}, "charges_of_unlike_sites_e": {"V1": 2.37, "V2": 2.38, "V3": 2.29, "O1": -1.1, "O2": -1.09, "O3": -1.06, "O4": -0.93, "O5": -0.91, "O6": -0.88, "O7": -0.91, "O8": -1.07, "O9": -1.07, "O10": -1.1}, "mean_basin_volumes_Å3": {"U": 14.3, "V": 6.7, "O": 13.6}}, "structure": {"cell": {"a": 6.908, "b": 6.949, "c": 8.864, "alpha": 67.01, "beta": 79.17, "gamma": 60.44}, "sites": [["U", "2i", 0.2491, 0.3811, 0.2495], ["V", "2i", 0.2419, 0.1099, 0.8069], ["V", "2i", 0.2531, 0.6631, 0.6957], ["V", "2i", 0.2537, 0.8789, 0.2571], ["O", "2i", 0.0368, 0.1905, 0.2484], ["O", "2i", 0.0436, 0.7959, 0.2387], ["O", "2i", 0.1728, 0.4071, 0.755], ["O", "2i", 0.2413, 0.7628, 0.4929], ["O", "2i", 0.242, 0.2756, 0.4668], ["O", "2i", 0.2568, 0.9974, 0.0057], ["O", "2i", 0.2576, 0.4854, 0.0326], ["O", "2i", 0.3311, 0.8405, 0.7431], ["O", "2i", 0.4558, 0.9708, 0.2484], ["O", "2i", 0.4622, 0.5676, 0.2594]], "relaxed_in": "r²SCAN+U (U = 1 eV on uranium and 1 eV on V)", "starting_structure": "a calculated one from the Materials Project"}, "ground_state": {"method": "r²SCAN+U", "program": "our DFT code", "energy_above_hull_meV_per_atom": 0, "magnetic_order": "antiferromagnetic"}, "notes_on_the_results": {"notes": ["The remaining notes are on the crystal's structure and ground state.", "The crystal's relaxation began in space group Fddd with 28 atoms in the primitive cell, and didn't keep that symmetry."]}, "run_times": {"this_property": ["Our DFT code, r²SCAN+U single point with Bader charges (56 atoms, 72 k-points, spin-polarised): 7.5 min on 16 vCPUs (AMD EPYC)."]}}